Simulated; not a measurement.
{"formula": "CoPd2Te2", "space_group": "Ibam", "property": "vacancy", "of": {"defect": "Pd vacancy", "charge": 0}, "method": {"name": "r²SCAN supercell, relaxed in a fixed cell", "program": "dft", "known_error": "In 25 pure metals the vacancy's energy was 0.3 eV from the measured one on average and up to 1.1 eV off; no alloy or metallic compound was checked, and of magnetic compounds only two oxides, whose O vacancies were 0.3 and 0.9 eV too high."}, "notes": ["The values leave out spin–orbit coupling.", "The remaining notes are on the crystal's structure and ground state.", "r²SCAN puts the magnetic metals Cr, Fe and Co too low in energy beside many of their compounds, so this crystal's energy above the hull may be too high."], "caution": "The crystal's structure or ground state is in some doubt; see the notes after the results.", "values": {"formation_energy_with_its_atom_put_in_its_element_eV": null, "element_as": null, "change_of_net_moment_muB": null}, "structure": {"cell": {"a": 6.307, "b": 11.152, "c": 5.219}, "sites": [["Co", "4a", 0, 0, 0.25], ["Pd", "8j", 0.1319, 0.3935, 0], ["Te", "8j", 0.2163, 0.1422, 0]], "relaxed_in": "r²SCAN", "starting_structure": "a calculated one from the Materials Project"}, "ground_state": {"method": "r²SCAN", "program": "dft", "energy_above_hull_meV_per_atom": 72, "magnetic_order": "antiferromagnetic", "kind_of_order_is_decided_in_this_method": false}, "notes_on_the_results": {"notes": ["Its energy isn't settled. It changes the moments of atoms over 5.2 Å away by up to 0.8 μB, so the supercell has left the crystal's magnetic state. In a supercell of 60 atoms that repeats every 10.4 Å, the calculation gave 0.56 eV for the vacancy on Pd, against fcc Pd (space group Fm-3m, ferromagnetic in r²SCAN, unlike the real metal; the moments lower that metal by about 10 meV per Pd atom). The cell's net moment changed by 0.14 μB. A lone vacancy's energy in this crystal may be very different, so nothing here counts as a value. A learned potential (PET-OMat) gave DFT its first guess.", "The remaining notes are on the crystal's structure and ground state.", "The magnetic order is undecided, since the lowest states are too close to rank with confidence. DFT often gives a metal weak moments that the real one lacks, so this one's may not be real."]}, "run_times": {"this_property": ["The learned potential PET-OMat, relaxations of a supercell with a vacancy (59 atoms, 2 defect positions): 39 s on 16 vCPUs (AMD EPYC).", "r²SCAN relaxation in a fixed cell, 3 runs (18 k-points, spin-polarised): from 4.1 min (60 atoms, 4 steps) to 41 min (59 atoms, 9 steps) on 16 vCPUs (AMD EPYC), summing to 68 min.", "r²SCAN single point, 7 runs (spin-polarised): from 23 s (20 atoms, 54 k-points) to 29 min (59 atoms, 150 k-points) on 16 vCPUs (AMD EPYC), summing to 73 min.", "Together these used 38 vCPU-hours.", "Its runs, timed or not, include those on the perfect crystal, but not any shared ones behind its element's energy."]}}